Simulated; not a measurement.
{"series": "the Ge vacancy in a stack of Ge on Si(001), by its depth at interface 1, the (001) interface of Ge under Si", "what_changes": "its depth, and with it the local bonds and strain, and the potential of any built-in field, which in a glass is an accident of this small cell", "about": "These values are gathered from the members' own records, and the series may have further members that aren't given here. A pair of members is compared in the methods that have both. The methods disagree on it if two put it in opposite orders, each by more than any stated margin, and it's otherwise too close to tell if one is within that margin. Signs are counted likewise. A percentage is null where the mean size is within the margin. Agreement between methods doesn't show that they're right.", "quantities": [{"quantity": "the level 0/−1, in eV over the valence edge of Ge", "methods_and_checks": ["Plane-wave PAW DFT, with waves that fade out about a cutoff of 510 eV and end at 561, the one k-point (¼, ¼, ¼) and 0.01 eV of Gaussian smearing. The meta-GGA r²SCAN and the screened hybrid HSE06 each relaxed all the atoms, at a fixed lattice. Each cell is a periodic stack of 200 to 350 atoms or so, and a charge's images are corrected for in a model of layered dielectrics. Each charge has the lowest form that a search found near that site with the charge kept at the defect. Where a level lies outside the stack's gap, one of its charges is only metastable, and may lie several eV over a form that gives its carrier to the bands. A layer's band edges are calculated apart, in the same functional on a k-mesh, and lined up by the potential at its inner atoms. They are the bulk material's, and lack a thin layer's confinement, though a monolayer's are those of the lone sheet. A crystal's have r²SCAN's shift from spin–orbit coupling, which nothing else has, and a glass's lie in the tails of its bands. Against 10 measured levels of dangling bonds at Si and SiC under SiO₂, HSE06 was 0.58 eV off on average (28% of the gap). That failed our check, as it did no better between like cases than predicting no change. On Si its +1/0 levels were on average 0.31 eV too low (28%), and its 0/−1 levels 0.13 eV too high (12%). On SiC those of a C adatom over a second-layer C, which may not be the measured centre, were 2.01 eV too high (62%). Against 46 measured levels of main-group defects in bulk crystals, placed in the middle of such stacks' channels, HSE06 gave a value for 43, and was 0.13 eV off on average (7% of the gap). That missed our marks, but beat predicting no change between like cases. Against 24 measured levels of transition metals placed likewise, HSE06 was 0.18 eV off on average (13% of the gap). That passed our check. Against 7 measured valence offsets of heterojunctions, HSE06 was 0.12 eV off on average (23% of their size). That missed our marks, but beat predicting no change between like cases. HSE06's isotropic hyperfine couplings were a median of 22% from 9 measured ones. That missed our marks, but beat predicting no change between like cases."], "members": [{"member": "8.0 Å into the Ge from interface 1, the (001) interface of Ge under Si (at Ge70, which was bonded to four Ge)", "HSE06": 0.08, "HISS": 0.22, "TASK": -0.02, "r²SCAN": -0.12}, {"member": "5.1 Å into the Ge from interface 1, the (001) interface of Ge under Si (at Ge82, which was bonded to four Ge)", "HSE06": 0.07, "HISS": 0.22, "TASK": -0.03, "r²SCAN": -0.12}, {"member": "3.6 Å into the Ge from interface 1, the (001) interface of Ge under Si (at Ge92, which was bonded to four Ge)", "HSE06": 0.07, "HISS": 0.21, "TASK": -0.03, "r²SCAN": -0.13}, {"member": "2.2 Å into the Ge from interface 1, the (001) interface of Ge under Si (at Ge102, which was bonded to four Ge)", "HSE06": 0.04, "HISS": 0.18, "TASK": -0.08, "r²SCAN": -0.16}, {"member": "0.7 Å into the Ge from interface 1, the (001) interface of Ge under Si (at Ge112, which was bonded to two Ge and two Si)", "HSE06": 0.01, "HISS": 0.16, "TASK": -0.1, "r²SCAN": -0.19}], "agreement": {"margin": 0.05, "HISS against HSE06": {"on_each_member's_sign": {"agree": 3, "disagree": 0, "too_close_to_tell": 2}, "on_each_pair's_order": {"agree": 2, "disagree": 0, "too_close_to_tell": 8}, "mean_difference": 0.144, "mean_absolute_difference_as_percent_of_the_mean_size": 266.7, "mean_absolute_difference_in_changes_between_members_as_percent_of_their_mean_size": null}, "TASK against HSE06": {"on_each_member's_sign": {"agree": 0, "disagree": 0, "too_close_to_tell": 5}, "on_each_pair's_order": {"agree": 3, "disagree": 0, "too_close_to_tell": 7}, "mean_difference": -0.106, "mean_absolute_difference_as_percent_of_the_mean_size": 196.3, "mean_absolute_difference_in_changes_between_members_as_percent_of_their_mean_size": null}, "r²SCAN against HSE06": {"on_each_member's_sign": {"agree": 0, "disagree": 3, "too_close_to_tell": 2}, "on_each_pair's_order": {"agree": 3, "disagree": 0, "too_close_to_tell": 7}, "mean_difference": -0.198, "mean_absolute_difference_as_percent_of_the_mean_size": 366.7, "mean_absolute_difference_in_changes_between_members_as_percent_of_their_mean_size": null}}}, {"quantity": "the level −1/−2, in eV over the valence edge of Ge", "methods_and_checks": ["Plane-wave PAW DFT, with waves that fade out about a cutoff of 510 eV and end at 561, the one k-point (¼, ¼, ¼) and 0.01 eV of Gaussian smearing. The meta-GGA r²SCAN and the screened hybrid HSE06 each relaxed all the atoms, at a fixed lattice. Each cell is a periodic stack of 200 to 350 atoms or so, and a charge's images are corrected for in a model of layered dielectrics. Each charge has the lowest form that a search found near that site with the charge kept at the defect. Where a level lies outside the stack's gap, one of its charges is only metastable, and may lie several eV over a form that gives its carrier to the bands. A layer's band edges are calculated apart, in the same functional on a k-mesh, and lined up by the potential at its inner atoms. They are the bulk material's, and lack a thin layer's confinement, though a monolayer's are those of the lone sheet. A crystal's have r²SCAN's shift from spin–orbit coupling, which nothing else has, and a glass's lie in the tails of its bands. Against 10 measured levels of dangling bonds at Si and SiC under SiO₂, HSE06 was 0.58 eV off on average (28% of the gap). That failed our check, as it did no better between like cases than predicting no change. On Si its +1/0 levels were on average 0.31 eV too low (28%), and its 0/−1 levels 0.13 eV too high (12%). On SiC those of a C adatom over a second-layer C, which may not be the measured centre, were 2.01 eV too high (62%). Against 46 measured levels of main-group defects in bulk crystals, placed in the middle of such stacks' channels, HSE06 gave a value for 43, and was 0.13 eV off on average (7% of the gap). That missed our marks, but beat predicting no change between like cases. Against 24 measured levels of transition metals placed likewise, HSE06 was 0.18 eV off on average (13% of the gap). That passed our check. Against 7 measured valence offsets of heterojunctions, HSE06 was 0.12 eV off on average (23% of their size). That missed our marks, but beat predicting no change between like cases. HSE06's isotropic hyperfine couplings were a median of 22% from 9 measured ones. That missed our marks, but beat predicting no change between like cases."], "members": [{"member": "8.0 Å into the Ge from interface 1, the (001) interface of Ge under Si (at Ge70, which was bonded to four Ge)", "HSE06": 0.27, "HISS": 0.49, "TASK": 0.24, "r²SCAN": 0.06}, {"member": "5.1 Å into the Ge from interface 1, the (001) interface of Ge under Si (at Ge82, which was bonded to four Ge)", "HSE06": 0.28, "HISS": 0.5, "TASK": 0.24, "r²SCAN": 0.08}, {"member": "3.6 Å into the Ge from interface 1, the (001) interface of Ge under Si (at Ge92, which was bonded to four Ge)", "HSE06": 0.27, "HISS": 0.49, "TASK": 0.23, "r²SCAN": 0.07}, {"member": "2.2 Å into the Ge from interface 1, the (001) interface of Ge under Si (at Ge102, which was bonded to four Ge)", "HSE06": 0.29, "HISS": 0.52, "TASK": 0.24, "r²SCAN": 0.07}, {"member": "0.7 Å into the Ge from interface 1, the (001) interface of Ge under Si (at Ge112, which was bonded to two Ge and two Si)", "HSE06": 0.21, "HISS": 0.44, "TASK": 0.14, "r²SCAN": 0.02}], "agreement": {"margin": 0.05, "HISS against HSE06": {"on_each_member's_sign": {"agree": 5, "disagree": 0}, "on_each_pair's_order": {"agree": 2, "disagree": 0, "too_close_to_tell": 8}, "mean_difference": 0.224, "mean_absolute_difference_as_percent_of_the_mean_size": 84.8, "mean_absolute_difference_in_changes_between_members_as_percent_of_their_mean_size": null}, "TASK against HSE06": {"on_each_member's_sign": {"agree": 5, "disagree": 0}, "on_each_pair's_order": {"agree": 4, "disagree": 0, "too_close_to_tell": 6}, "mean_difference": -0.046, "mean_absolute_difference_as_percent_of_the_mean_size": 17.4, "mean_absolute_difference_in_changes_between_members_as_percent_of_their_mean_size": null}, "r²SCAN against HSE06": {"on_each_member's_sign": {"agree": 4, "disagree": 0, "too_close_to_tell": 1}, "on_each_pair's_order": {"agree": 1, "disagree": 0, "too_close_to_tell": 9}, "mean_difference": -0.204, "mean_absolute_difference_as_percent_of_the_mean_size": 77.3, "mean_absolute_difference_in_changes_between_members_as_percent_of_their_mean_size": null}}}, {"quantity": "the formation energy of charge 0, in eV, with atoms exchanged with their elements", "methods_and_checks": ["Plane-wave PAW DFT, with waves that fade out about a cutoff of 510 eV and end at 561, the one k-point (¼, ¼, ¼) and 0.01 eV of Gaussian smearing. The meta-GGA r²SCAN and the screened hybrid HSE06 each relaxed all the atoms, at a fixed lattice. Each cell is a periodic stack of 200 to 350 atoms or so, and a charge's images are corrected for in a model of layered dielectrics. Each charge has the lowest form that a search found near that site with the charge kept at the defect. Where a level lies outside the stack's gap, one of its charges is only metastable, and may lie several eV over a form that gives its carrier to the bands. A layer's band edges are calculated apart, in the same functional on a k-mesh, and lined up by the potential at its inner atoms. They are the bulk material's, and lack a thin layer's confinement, though a monolayer's are those of the lone sheet. A crystal's have r²SCAN's shift from spin–orbit coupling, which nothing else has, and a glass's lie in the tails of its bands. Against 10 measured levels of dangling bonds at Si and SiC under SiO₂, HSE06 was 0.58 eV off on average (28% of the gap). That failed our check, as it did no better between like cases than predicting no change. On Si its +1/0 levels were on average 0.31 eV too low (28%), and its 0/−1 levels 0.13 eV too high (12%). On SiC those of a C adatom over a second-layer C, which may not be the measured centre, were 2.01 eV too high (62%). Against 46 measured levels of main-group defects in bulk crystals, placed in the middle of such stacks' channels, HSE06 gave a value for 43, and was 0.13 eV off on average (7% of the gap). That missed our marks, but beat predicting no change between like cases. Against 24 measured levels of transition metals placed likewise, HSE06 was 0.18 eV off on average (13% of the gap). That passed our check. Against 7 measured valence offsets of heterojunctions, HSE06 was 0.12 eV off on average (23% of their size). That missed our marks, but beat predicting no change between like cases. HSE06's isotropic hyperfine couplings were a median of 22% from 9 measured ones. That missed our marks, but beat predicting no change between like cases."], "members": [{"member": "8.0 Å into the Ge from interface 1, the (001) interface of Ge under Si (at Ge70, which was bonded to four Ge)", "HSE06": 1.68, "HISS": 2.45, "r²SCAN": 1.58}, {"member": "5.1 Å into the Ge from interface 1, the (001) interface of Ge under Si (at Ge82, which was bonded to four Ge)", "HSE06": 1.71, "HISS": 2.48, "r²SCAN": 1.62}, {"member": "3.6 Å into the Ge from interface 1, the (001) interface of Ge under Si (at Ge92, which was bonded to four Ge)", "HSE06": 1.78, "HISS": 2.54, "r²SCAN": 1.7}, {"member": "2.2 Å into the Ge from interface 1, the (001) interface of Ge under Si (at Ge102, which was bonded to four Ge)", "HSE06": 1.91, "HISS": 2.65, "r²SCAN": 1.83}, {"member": "0.7 Å into the Ge from interface 1, the (001) interface of Ge under Si (at Ge112, which was bonded to two Ge and two Si)", "HSE06": 2.65, "HISS": 3.37, "r²SCAN": 2.54}], "agreement": {"margin": 0.05, "all methods": {"on_each_member's_sign": {"agree": 5, "disagree": 0}, "on_each_pair's_order": {"agree": 9, "disagree": 0, "too_close_to_tell": 1}}, "HISS against HSE06": {"on_each_member's_sign": {"agree": 5, "disagree": 0}, "on_each_pair's_order": {"agree": 9, "disagree": 0, "too_close_to_tell": 1}, "mean_difference": 0.752, "mean_absolute_difference_as_percent_of_the_mean_size": 38.6, "mean_absolute_difference_in_changes_between_members_as_percent_of_their_mean_size": 6.1}, "r²SCAN against HSE06": {"on_each_member's_sign": {"agree": 5, "disagree": 0}, "on_each_pair's_order": {"agree": 9, "disagree": 0, "too_close_to_tell": 1}, "mean_difference": -0.092, "mean_absolute_difference_as_percent_of_the_mean_size": 4.7, "mean_absolute_difference_in_changes_between_members_as_percent_of_their_mean_size": 3.7}}}, {"quantity": "the formation energy of charge −1, in eV, with atoms exchanged with their elements and the Fermi level at the valence edge of Ge", "methods_and_checks": ["Plane-wave PAW DFT, with waves that fade out about a cutoff of 510 eV and end at 561, the one k-point (¼, ¼, ¼) and 0.01 eV of Gaussian smearing. The meta-GGA r²SCAN and the screened hybrid HSE06 each relaxed all the atoms, at a fixed lattice. Each cell is a periodic stack of 200 to 350 atoms or so, and a charge's images are corrected for in a model of layered dielectrics. Each charge has the lowest form that a search found near that site with the charge kept at the defect. Where a level lies outside the stack's gap, one of its charges is only metastable, and may lie several eV over a form that gives its carrier to the bands. A layer's band edges are calculated apart, in the same functional on a k-mesh, and lined up by the potential at its inner atoms. They are the bulk material's, and lack a thin layer's confinement, though a monolayer's are those of the lone sheet. A crystal's have r²SCAN's shift from spin–orbit coupling, which nothing else has, and a glass's lie in the tails of its bands. Against 10 measured levels of dangling bonds at Si and SiC under SiO₂, HSE06 was 0.58 eV off on average (28% of the gap). That failed our check, as it did no better between like cases than predicting no change. On Si its +1/0 levels were on average 0.31 eV too low (28%), and its 0/−1 levels 0.13 eV too high (12%). On SiC those of a C adatom over a second-layer C, which may not be the measured centre, were 2.01 eV too high (62%). Against 46 measured levels of main-group defects in bulk crystals, placed in the middle of such stacks' channels, HSE06 gave a value for 43, and was 0.13 eV off on average (7% of the gap). That missed our marks, but beat predicting no change between like cases. Against 24 measured levels of transition metals placed likewise, HSE06 was 0.18 eV off on average (13% of the gap). That passed our check. Against 7 measured valence offsets of heterojunctions, HSE06 was 0.12 eV off on average (23% of their size). That missed our marks, but beat predicting no change between like cases. HSE06's isotropic hyperfine couplings were a median of 22% from 9 measured ones. That missed our marks, but beat predicting no change between like cases."], "members": [{"member": "8.0 Å into the Ge from interface 1, the (001) interface of Ge under Si (at Ge70, which was bonded to four Ge)", "HSE06": 1.76, "HISS": 2.68, "r²SCAN": 1.46}, {"member": "5.1 Å into the Ge from interface 1, the (001) interface of Ge under Si (at Ge82, which was bonded to four Ge)", "HSE06": 1.78, "HISS": 2.7, "r²SCAN": 1.5}, {"member": "3.6 Å into the Ge from interface 1, the (001) interface of Ge under Si (at Ge92, which was bonded to four Ge)", "HSE06": 1.85, "HISS": 2.75, "r²SCAN": 1.57}, {"member": "2.2 Å into the Ge from interface 1, the (001) interface of Ge under Si (at Ge102, which was bonded to four Ge)", "HSE06": 1.95, "HISS": 2.83, "r²SCAN": 1.67}, {"member": "0.7 Å into the Ge from interface 1, the (001) interface of Ge under Si (at Ge112, which was bonded to two Ge and two Si)", "HSE06": 2.65, "HISS": 3.54, "r²SCAN": 2.35}], "agreement": {"margin": 0.05, "all methods": {"on_each_member's_sign": {"agree": 5, "disagree": 0}, "on_each_pair's_order": {"agree": 8, "disagree": 0, "too_close_to_tell": 2}}, "HISS against HSE06": {"on_each_member's_sign": {"agree": 5, "disagree": 0}, "on_each_pair's_order": {"agree": 8, "disagree": 0, "too_close_to_tell": 2}, "mean_difference": 0.902, "mean_absolute_difference_as_percent_of_the_mean_size": 45.1, "mean_absolute_difference_in_changes_between_members_as_percent_of_their_mean_size": 5.6}, "r²SCAN against HSE06": {"on_each_member's_sign": {"agree": 5, "disagree": 0}, "on_each_pair's_order": {"agree": 9, "disagree": 0, "too_close_to_tell": 1}, "mean_difference": -0.288, "mean_absolute_difference_as_percent_of_the_mean_size": 14.4, "mean_absolute_difference_in_changes_between_members_as_percent_of_their_mean_size": 3.1}}}, {"quantity": "the formation energy of charge −2, in eV, with atoms exchanged with their elements and the Fermi level at the valence edge of Ge", "methods_and_checks": ["Plane-wave PAW DFT, with waves that fade out about a cutoff of 510 eV and end at 561, the one k-point (¼, ¼, ¼) and 0.01 eV of Gaussian smearing. The meta-GGA r²SCAN and the screened hybrid HSE06 each relaxed all the atoms, at a fixed lattice. Each cell is a periodic stack of 200 to 350 atoms or so, and a charge's images are corrected for in a model of layered dielectrics. Each charge has the lowest form that a search found near that site with the charge kept at the defect. Where a level lies outside the stack's gap, one of its charges is only metastable, and may lie several eV over a form that gives its carrier to the bands. A layer's band edges are calculated apart, in the same functional on a k-mesh, and lined up by the potential at its inner atoms. They are the bulk material's, and lack a thin layer's confinement, though a monolayer's are those of the lone sheet. A crystal's have r²SCAN's shift from spin–orbit coupling, which nothing else has, and a glass's lie in the tails of its bands. Against 10 measured levels of dangling bonds at Si and SiC under SiO₂, HSE06 was 0.58 eV off on average (28% of the gap). That failed our check, as it did no better between like cases than predicting no change. On Si its +1/0 levels were on average 0.31 eV too low (28%), and its 0/−1 levels 0.13 eV too high (12%). On SiC those of a C adatom over a second-layer C, which may not be the measured centre, were 2.01 eV too high (62%). Against 46 measured levels of main-group defects in bulk crystals, placed in the middle of such stacks' channels, HSE06 gave a value for 43, and was 0.13 eV off on average (7% of the gap). That missed our marks, but beat predicting no change between like cases. Against 24 measured levels of transition metals placed likewise, HSE06 was 0.18 eV off on average (13% of the gap). That passed our check. Against 7 measured valence offsets of heterojunctions, HSE06 was 0.12 eV off on average (23% of their size). That missed our marks, but beat predicting no change between like cases. HSE06's isotropic hyperfine couplings were a median of 22% from 9 measured ones. That missed our marks, but beat predicting no change between like cases."], "members": [{"member": "8.0 Å into the Ge from interface 1, the (001) interface of Ge under Si (at Ge70, which was bonded to four Ge)", "HSE06": 2.03, "HISS": 3.17, "r²SCAN": 1.52}, {"member": "5.1 Å into the Ge from interface 1, the (001) interface of Ge under Si (at Ge82, which was bonded to four Ge)", "HSE06": 2.06, "HISS": 3.2, "r²SCAN": 1.58}, {"member": "3.6 Å into the Ge from interface 1, the (001) interface of Ge under Si (at Ge92, which was bonded to four Ge)", "HSE06": 2.12, "HISS": 3.24, "r²SCAN": 1.64}, {"member": "2.2 Å into the Ge from interface 1, the (001) interface of Ge under Si (at Ge102, which was bonded to four Ge)", "HSE06": 2.25, "HISS": 3.35, "r²SCAN": 1.74}, {"member": "0.7 Å into the Ge from interface 1, the (001) interface of Ge under Si (at Ge112, which was bonded to two Ge and two Si)", "HSE06": 2.86, "HISS": 3.97, "r²SCAN": 2.37}], "agreement": {"margin": 0.05, "all methods": {"on_each_member's_sign": {"agree": 5, "disagree": 0}, "on_each_pair's_order": {"agree": 8, "disagree": 0, "too_close_to_tell": 2}}, "HISS against HSE06": {"on_each_member's_sign": {"agree": 5, "disagree": 0}, "on_each_pair's_order": {"agree": 8, "disagree": 0, "too_close_to_tell": 2}, "mean_difference": 1.12, "mean_absolute_difference_as_percent_of_the_mean_size": 49.6, "mean_absolute_difference_in_changes_between_members_as_percent_of_their_mean_size": 5.9}, "r²SCAN against HSE06": {"on_each_member's_sign": {"agree": 5, "disagree": 0}, "on_each_pair's_order": {"agree": 9, "disagree": 0, "too_close_to_tell": 1}, "mean_difference": -0.494, "mean_absolute_difference_as_percent_of_the_mean_size": 21.8, "mean_absolute_difference_in_changes_between_members_as_percent_of_their_mean_size": 4.9}}}]}